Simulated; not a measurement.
{"series": "OH on the dangling bonds in a stack of Al₂O₃ on As-terminated In₀.₅Ga₀.₅As(001)", "what_changes": "the site", "about": "These values are gathered from the members' own records, and the series may have further members that aren't given here. A pair of members is compared in the methods that have both. The methods disagree on it if two put it in opposite orders, each by more than any stated margin, and it's otherwise too close to tell if one is within that margin. Signs are counted likewise. A percentage is null where the mean size is within the margin. Agreement between methods doesn't show that they're right.", "quantities": [{"quantity": "the binding energy against the free atoms or radicals, in eV, with the Fermi level at mid-gap in In₀.₅Ga₀.₅As", "methods_and_checks": ["Plane-wave PAW DFT, with waves that fade out about a cutoff of 510 eV and end at 561, the one k-point (¼, ¼, ¼) and 0.01 eV of Gaussian smearing. The meta-GGA r²SCAN and the screened hybrid HSE06 each relaxed all the atoms, at a fixed lattice. The learned potential PET-MAD proposed the forms. Each defect is in its lowest held charge, and a group such as OH is whole unless a note says otherwise. A layer's band edges are calculated apart, in the same functional on a k-mesh, and lined up by the potential at its inner atoms. They are the bulk material's, and lack a thin layer's confinement, though a monolayer's are those of the lone sheet. A crystal's have r²SCAN's shift from spin–orbit coupling, which nothing else has, and a glass's lie in the tails of its bands. Against 10 measured activation energies of H₂'s reaction with dangling bonds and of the H's loss, with zero-point terms, HSE06 was 0.35 eV off on average (16% of their size). That missed our marks, but beat predicting no change between like cases. The others' mean misses were: HISS 0.36 eV (17%), r²SCAN 0.39 eV (18%). At the Si and Ge of a channel, its barriers counted from H₂ in the gas were on average 0.33 eV too low (21%), and its energies to free an H atom 0.48 eV too high (18%). Some of the measured barriers count from H₂ dissolved in the oxide, which could move that first error by 0.1 eV (6%) either way. Those are all in Si, SiGe, SiC or SiO₂, and no other material's, passivant's or step's energy was checked. r²SCAN's anharmonic X–H stretches were on average 2.6% from 12 measured ones, some of them on free surfaces. That failed our check, as it did no better between like cases than predicting no change. Against 10 measured levels of dangling bonds at Si and SiC under SiO₂, HSE06 was 0.58 eV off on average (28% of the gap). That failed our check, as it did no better between like cases than predicting no change. On Si its +1/0 levels were on average 0.31 eV too low (28%), and its 0/−1 levels 0.13 eV too high (12%). On SiC those of a C adatom over a second-layer C, which may not be the measured centre, were 2.01 eV too high (62%). Against 46 measured levels of main-group defects in bulk crystals, placed in the middle of such stacks' channels, HSE06 gave a value for 43, and was 0.13 eV off on average (7% of the gap). That missed our marks, but beat predicting no change between like cases. Against 24 measured levels of transition metals placed likewise, HSE06 was 0.18 eV off on average (13% of the gap). That passed our check. Against 9 measured levels in insulators, which are less surely assigned, HSE06 gave a value for 7, and was 0.54 eV off on average (8% of the insulator's calculated gap), mostly too low. That missed our marks, but beat predicting no change between like cases. Against 36 measured valence offsets at insulators, HSE06 was 0.73 eV off on average (36% of their size), mostly too low. That missed our marks, but beat predicting no change between like cases. HSE06's isotropic hyperfine couplings were a median of 22% from 9 measured ones. That missed our marks, but beat predicting no change between like cases. For Al₂O₃ on As-terminated In₀.₅Ga₀.₅As(001), the HSE06 barrier for holes from In₀.₅Ga₀.₅As into amorphous Al₂O₃, as a mean over its interfaces, is 1.17 eV (44%) over one laboratory's measurement. For Al₂O₃ on As-terminated In₀.₅Ga₀.₅As(001), the HSE06 barrier for electrons from the valence edge of In₀.₅Ga₀.₅As into amorphous Al₂O₃, as a mean over its interfaces, is 1.76 eV (52%) under the median of 2 laboratories' measurements. On Al₂O₃ on As-terminated In₀.₅Ga₀.₅As(001): Its faces' As was allowed to bond to the film's metal but not to O, which sets a large dipole. Seven As atoms there are threefold. In HSE06 the film's bands, and probably its defects' levels with them, lie 1.7 eV lower against the channel than on a cation-terminated (001) face, and the barrier for electrons is 1.1 eV in place of 2.8. Measured barriers are nearer the latter."], "members": [{"member": "a dangling bond on As, backed by one Al, one Ga and one In, at H106, 1.1 Å into the In₀.₅Ga₀.₅As from interface 1, the upper As-terminated (001) face of In₀.₅Ga₀.₅As under Al₂O₃", "note": "At mid-gap HSE06 has the charge +1 when bare, and 0 with the passivant. The stack was built round an H atom at this site, so a larger passivant may have less room than one that was there as the insulator grew. In HSE06's charge 0 the passivant has left the defect's own atoms, and bonds to Al225 and Al236. With the passivant: In HSE06's charge 0 every held start rebonded, so that the defect left the site at which it was made, or spread into the glass.", "HSE06": 3.77, "HISS": 3.93, "r²SCAN": 4.04}, {"member": "a dangling bond on As, backed by one Al, one Ga and one In, at H107, 0.8 Å into the In₀.₅Ga₀.₅As from interface 2, the lower As-terminated (001) face of In₀.₅Ga₀.₅As under Al₂O₃", "note": "At mid-gap HSE06 has the charge +1 when bare, and −1 with the passivant. The stack was built round an H atom at this site, so a larger passivant may have less room than one that was there as the insulator grew. In HSE06 the passivant isn't only a cap, as it also bonds to other atoms: in charge 0, Al188. Such a charge's energies aren't those of one bond. In HSE06's charge −1 the passivant has left the defect's own atoms, and bonds to Al152 and Al188. In HSE06's charge −2 the passivant has left the defect's own atoms, and bonds to Al152 and Al188. Bare: In HSE06's charge +1 every held start rebonded, so that the defect left the site at which it was made, or spread into the glass. A level to a charge that stayed includes that rearrangement, which needn't be undone when the carrier returns. With the passivant: In HSE06's charge −1 and −2 every held start rebonded, so that the defect left the site at which it was made, or spread into the glass. A level to a charge that stayed includes that rearrangement, which needn't be undone when the carrier returns. With the passivant: In r²SCAN charge 0 lies 1.09 eV lower, by its relaxation alone, once the defect has moved to a site nearby, which isn't counted here.", "HSE06": 3.07, "HISS": 3.28, "r²SCAN": 3.51}, {"member": "a dangling bond on As, backed by one As, one Ga and one In, at H105, 0.9 Å into the In₀.₅Ga₀.₅As from interface 1, the upper As-terminated (001) face of In₀.₅Ga₀.₅As under Al₂O₃", "note": "At mid-gap HSE06 has the charge −1 when bare, and −1 with the passivant. The stack was built round an H atom at this site, so a larger passivant may have less room than one that was there as the insulator grew. In HSE06 the passivant isn't only a cap, as it also bonds to other atoms: in charge 0, Al200. Such a charge's energies aren't those of one bond. In HSE06's charge −1 the passivant has left the defect's own atoms, and bonds to Al135 and Al200. In HSE06's charge −2 the passivant has left the defect's own atoms, and bonds to Al135 and Al200. Bare: In r²SCAN the search found a lower electronic state for charge +1, whose energy is given without a relaxation of its own. With the passivant: In HSE06's charge −1 and −2 every held start rebonded, so that the defect left the site at which it was made, or spread into the glass. A level to a charge that stayed includes that rearrangement, which needn't be undone when the carrier returns. With the passivant: In r²SCAN charge 0 lies 0.27 eV lower, by its relaxation alone, once the defect has moved to a site nearby, which isn't counted here.", "HSE06": 3.73, "HISS": 3.91, "r²SCAN": 3.94}, {"member": "a dangling bond on As, backed by one As, one Ga and one In, at H108, 1.3 Å into the In₀.₅Ga₀.₅As from interface 2, the lower As-terminated (001) face of In₀.₅Ga₀.₅As under Al₂O₃", "note": "At mid-gap HSE06 has the charge −1 when bare, and −2 with the passivant. The stack was built round an H atom at this site, so a larger passivant may have less room than one that was there as the insulator grew. In HSE06 the passivant isn't only a cap, as it also bonds to other atoms: in charge 0, Al182. Such a charge's energies aren't those of one bond. In HSE06's charge −1 the passivant has left the defect's own atoms, and bonds to Al182. In HSE06's charge −2 the passivant has left the defect's own atoms, and bonds to Al173 and Al182. Bare: In HSE06's charge +1 every held start rebonded, so that the defect left the site at which it was made, or spread into the glass. A level to a charge that stayed includes that rearrangement, which needn't be undone when the carrier returns. With the passivant: In HSE06's charge −1 and −2 every held start rebonded, so that the defect left the site at which it was made, or spread into the glass. A level to a charge that stayed includes that rearrangement, which needn't be undone when the carrier returns.", "HSE06": 3.14, "HISS": 3.3, "r²SCAN": 3.43}], "agreement": {"margin": 0.05, "all methods": {"on_each_member's_sign": {"agree": 4, "disagree": 0}, "on_each_pair's_order": {"agree": 4, "disagree": 1, "too_close_to_tell": 1}}, "HISS against HSE06": {"on_each_member's_sign": {"agree": 4, "disagree": 0}, "on_each_pair's_order": {"agree": 4, "disagree": 0, "too_close_to_tell": 2}, "mean_difference": 0.177, "mean_absolute_difference_as_percent_of_the_mean_size": 5.2, "mean_absolute_difference_in_changes_between_members_as_percent_of_their_mean_size": 6.3}, "r²SCAN against HSE06": {"on_each_member's_sign": {"agree": 4, "disagree": 0}, "on_each_pair's_order": {"agree": 4, "disagree": 1, "too_close_to_tell": 1}, "mean_difference": 0.302, "mean_absolute_difference_as_percent_of_the_mean_size": 8.8, "mean_absolute_difference_in_changes_between_members_as_percent_of_their_mean_size": 26.4}}}, {"quantity": "the energy that passivation takes up, in eV, with atoms exchanged with their elements and the Fermi level at mid-gap in In₀.₅Ga₀.₅As", "methods_and_checks": ["Plane-wave PAW DFT, with waves that fade out about a cutoff of 510 eV and end at 561, the one k-point (¼, ¼, ¼) and 0.01 eV of Gaussian smearing. The meta-GGA r²SCAN and the screened hybrid HSE06 each relaxed all the atoms, at a fixed lattice. The learned potential PET-MAD proposed the forms. Each defect is in its lowest held charge, and a group such as OH is whole unless a note says otherwise. A layer's band edges are calculated apart, in the same functional on a k-mesh, and lined up by the potential at its inner atoms. They are the bulk material's, and lack a thin layer's confinement, though a monolayer's are those of the lone sheet. A crystal's have r²SCAN's shift from spin–orbit coupling, which nothing else has, and a glass's lie in the tails of its bands. Against 10 measured activation energies of H₂'s reaction with dangling bonds and of the H's loss, with zero-point terms, HSE06 was 0.35 eV off on average (16% of their size). That missed our marks, but beat predicting no change between like cases. The others' mean misses were: HISS 0.36 eV (17%), r²SCAN 0.39 eV (18%). At the Si and Ge of a channel, its barriers counted from H₂ in the gas were on average 0.33 eV too low (21%), and its energies to free an H atom 0.48 eV too high (18%). Some of the measured barriers count from H₂ dissolved in the oxide, which could move that first error by 0.1 eV (6%) either way. Those are all in Si, SiGe, SiC or SiO₂, and no other material's, passivant's or step's energy was checked. r²SCAN's anharmonic X–H stretches were on average 2.6% from 12 measured ones, some of them on free surfaces. That failed our check, as it did no better between like cases than predicting no change. Against 10 measured levels of dangling bonds at Si and SiC under SiO₂, HSE06 was 0.58 eV off on average (28% of the gap). That failed our check, as it did no better between like cases than predicting no change. On Si its +1/0 levels were on average 0.31 eV too low (28%), and its 0/−1 levels 0.13 eV too high (12%). On SiC those of a C adatom over a second-layer C, which may not be the measured centre, were 2.01 eV too high (62%). Against 46 measured levels of main-group defects in bulk crystals, placed in the middle of such stacks' channels, HSE06 gave a value for 43, and was 0.13 eV off on average (7% of the gap). That missed our marks, but beat predicting no change between like cases. Against 24 measured levels of transition metals placed likewise, HSE06 was 0.18 eV off on average (13% of the gap). That passed our check. Against 9 measured levels in insulators, which are less surely assigned, HSE06 gave a value for 7, and was 0.54 eV off on average (8% of the insulator's calculated gap), mostly too low. That missed our marks, but beat predicting no change between like cases. Against 36 measured valence offsets at insulators, HSE06 was 0.73 eV off on average (36% of their size), mostly too low. That missed our marks, but beat predicting no change between like cases. HSE06's isotropic hyperfine couplings were a median of 22% from 9 measured ones. That missed our marks, but beat predicting no change between like cases. For Al₂O₃ on As-terminated In₀.₅Ga₀.₅As(001), the HSE06 barrier for holes from In₀.₅Ga₀.₅As into amorphous Al₂O₃, as a mean over its interfaces, is 1.17 eV (44%) over one laboratory's measurement. For Al₂O₃ on As-terminated In₀.₅Ga₀.₅As(001), the HSE06 barrier for electrons from the valence edge of In₀.₅Ga₀.₅As into amorphous Al₂O₃, as a mean over its interfaces, is 1.76 eV (52%) under the median of 2 laboratories' measurements. On Al₂O₃ on As-terminated In₀.₅Ga₀.₅As(001): Its faces' As was allowed to bond to the film's metal but not to O, which sets a large dipole. Seven As atoms there are threefold. In HSE06 the film's bands, and probably its defects' levels with them, lie 1.7 eV lower against the channel than on a cation-terminated (001) face, and the barrier for electrons is 1.1 eV in place of 2.8. Measured barriers are nearer the latter."], "members": [{"member": "a dangling bond on As, backed by one Al, one Ga and one In, at H106, 1.1 Å into the In₀.₅Ga₀.₅As from interface 1, the upper As-terminated (001) face of In₀.₅Ga₀.₅As under Al₂O₃", "note": "At mid-gap HSE06 has the charge +1 when bare, and 0 with the passivant. The stack was built round an H atom at this site, so a larger passivant may have less room than one that was there as the insulator grew. In HSE06's charge 0 the passivant has left the defect's own atoms, and bonds to Al225 and Al236. With the passivant: In HSE06's charge 0 every held start rebonded, so that the defect left the site at which it was made, or spread into the glass.", "HSE06": -3.38, "HISS": -3.7, "r²SCAN": -3.59}, {"member": "a dangling bond on As, backed by one Al, one Ga and one In, at H107, 0.8 Å into the In₀.₅Ga₀.₅As from interface 2, the lower As-terminated (001) face of In₀.₅Ga₀.₅As under Al₂O₃", "note": "At mid-gap HSE06 has the charge +1 when bare, and −1 with the passivant. The stack was built round an H atom at this site, so a larger passivant may have less room than one that was there as the insulator grew. In HSE06 the passivant isn't only a cap, as it also bonds to other atoms: in charge 0, Al188. Such a charge's energies aren't those of one bond. In HSE06's charge −1 the passivant has left the defect's own atoms, and bonds to Al152 and Al188. In HSE06's charge −2 the passivant has left the defect's own atoms, and bonds to Al152 and Al188. Bare: In HSE06's charge +1 every held start rebonded, so that the defect left the site at which it was made, or spread into the glass. A level to a charge that stayed includes that rearrangement, which needn't be undone when the carrier returns. With the passivant: In HSE06's charge −1 and −2 every held start rebonded, so that the defect left the site at which it was made, or spread into the glass. A level to a charge that stayed includes that rearrangement, which needn't be undone when the carrier returns. With the passivant: In r²SCAN charge 0 lies 1.09 eV lower, by its relaxation alone, once the defect has moved to a site nearby, which isn't counted here.", "HSE06": -2.68, "HISS": -3.05, "r²SCAN": -3.06}, {"member": "a dangling bond on As, backed by one As, one Ga and one In, at H105, 0.9 Å into the In₀.₅Ga₀.₅As from interface 1, the upper As-terminated (001) face of In₀.₅Ga₀.₅As under Al₂O₃", "note": "At mid-gap HSE06 has the charge −1 when bare, and −1 with the passivant. The stack was built round an H atom at this site, so a larger passivant may have less room than one that was there as the insulator grew. In HSE06 the passivant isn't only a cap, as it also bonds to other atoms: in charge 0, Al200. Such a charge's energies aren't those of one bond. In HSE06's charge −1 the passivant has left the defect's own atoms, and bonds to Al135 and Al200. In HSE06's charge −2 the passivant has left the defect's own atoms, and bonds to Al135 and Al200. Bare: In r²SCAN the search found a lower electronic state for charge +1, whose energy is given without a relaxation of its own. With the passivant: In HSE06's charge −1 and −2 every held start rebonded, so that the defect left the site at which it was made, or spread into the glass. A level to a charge that stayed includes that rearrangement, which needn't be undone when the carrier returns. With the passivant: In r²SCAN charge 0 lies 0.27 eV lower, by its relaxation alone, once the defect has moved to a site nearby, which isn't counted here.", "HSE06": -3.34, "HISS": -3.68, "r²SCAN": -3.49}, {"member": "a dangling bond on As, backed by one As, one Ga and one In, at H108, 1.3 Å into the In₀.₅Ga₀.₅As from interface 2, the lower As-terminated (001) face of In₀.₅Ga₀.₅As under Al₂O₃", "note": "At mid-gap HSE06 has the charge −1 when bare, and −2 with the passivant. The stack was built round an H atom at this site, so a larger passivant may have less room than one that was there as the insulator grew. In HSE06 the passivant isn't only a cap, as it also bonds to other atoms: in charge 0, Al182. Such a charge's energies aren't those of one bond. In HSE06's charge −1 the passivant has left the defect's own atoms, and bonds to Al182. In HSE06's charge −2 the passivant has left the defect's own atoms, and bonds to Al173 and Al182. Bare: In HSE06's charge +1 every held start rebonded, so that the defect left the site at which it was made, or spread into the glass. A level to a charge that stayed includes that rearrangement, which needn't be undone when the carrier returns. With the passivant: In HSE06's charge −1 and −2 every held start rebonded, so that the defect left the site at which it was made, or spread into the glass. A level to a charge that stayed includes that rearrangement, which needn't be undone when the carrier returns.", "HSE06": -2.75, "HISS": -3.07, "r²SCAN": -2.98}], "agreement": {"margin": 0.05, "all methods": {"on_each_member's_sign": {"agree": 4, "disagree": 0}, "on_each_pair's_order": {"agree": 4, "disagree": 1, "too_close_to_tell": 1}}, "HISS against HSE06": {"on_each_member's_sign": {"agree": 4, "disagree": 0}, "on_each_pair's_order": {"agree": 4, "disagree": 0, "too_close_to_tell": 2}, "mean_difference": -0.338, "mean_absolute_difference_as_percent_of_the_mean_size": 11.1, "mean_absolute_difference_in_changes_between_members_as_percent_of_their_mean_size": 6.3}, "r²SCAN against HSE06": {"on_each_member's_sign": {"agree": 4, "disagree": 0}, "on_each_pair's_order": {"agree": 4, "disagree": 1, "too_close_to_tell": 1}, "mean_difference": -0.243, "mean_absolute_difference_as_percent_of_the_mean_size": 8.0, "mean_absolute_difference_in_changes_between_members_as_percent_of_their_mean_size": 26.4}}}, {"quantity": "the level 0/−1 with the passivant, in eV over the valence edge of In₀.₅Ga₀.₅As", "methods_and_checks": ["Plane-wave PAW DFT, with waves that fade out about a cutoff of 510 eV and end at 561, the one k-point (¼, ¼, ¼) and 0.01 eV of Gaussian smearing. The meta-GGA r²SCAN and the screened hybrid HSE06 each relaxed all the atoms, at a fixed lattice. The learned potential PET-MAD proposed the forms. Each defect is in its lowest held charge, and a group such as OH is whole unless a note says otherwise. A layer's band edges are calculated apart, in the same functional on a k-mesh, and lined up by the potential at its inner atoms. They are the bulk material's, and lack a thin layer's confinement, though a monolayer's are those of the lone sheet. A crystal's have r²SCAN's shift from spin–orbit coupling, which nothing else has, and a glass's lie in the tails of its bands. Against 10 measured activation energies of H₂'s reaction with dangling bonds and of the H's loss, with zero-point terms, HSE06 was 0.35 eV off on average (16% of their size). That missed our marks, but beat predicting no change between like cases. The others' mean misses were: HISS 0.36 eV (17%), r²SCAN 0.39 eV (18%). At the Si and Ge of a channel, its barriers counted from H₂ in the gas were on average 0.33 eV too low (21%), and its energies to free an H atom 0.48 eV too high (18%). Some of the measured barriers count from H₂ dissolved in the oxide, which could move that first error by 0.1 eV (6%) either way. Those are all in Si, SiGe, SiC or SiO₂, and no other material's, passivant's or step's energy was checked. r²SCAN's anharmonic X–H stretches were on average 2.6% from 12 measured ones, some of them on free surfaces. That failed our check, as it did no better between like cases than predicting no change. Against 10 measured levels of dangling bonds at Si and SiC under SiO₂, HSE06 was 0.58 eV off on average (28% of the gap). That failed our check, as it did no better between like cases than predicting no change. On Si its +1/0 levels were on average 0.31 eV too low (28%), and its 0/−1 levels 0.13 eV too high (12%). On SiC those of a C adatom over a second-layer C, which may not be the measured centre, were 2.01 eV too high (62%). Against 46 measured levels of main-group defects in bulk crystals, placed in the middle of such stacks' channels, HSE06 gave a value for 43, and was 0.13 eV off on average (7% of the gap). That missed our marks, but beat predicting no change between like cases. Against 24 measured levels of transition metals placed likewise, HSE06 was 0.18 eV off on average (13% of the gap). That passed our check. Against 9 measured levels in insulators, which are less surely assigned, HSE06 gave a value for 7, and was 0.54 eV off on average (8% of the insulator's calculated gap), mostly too low. That missed our marks, but beat predicting no change between like cases. Against 36 measured valence offsets at insulators, HSE06 was 0.73 eV off on average (36% of their size), mostly too low. That missed our marks, but beat predicting no change between like cases. HSE06's isotropic hyperfine couplings were a median of 22% from 9 measured ones. That missed our marks, but beat predicting no change between like cases. For Al₂O₃ on As-terminated In₀.₅Ga₀.₅As(001), the HSE06 barrier for holes from In₀.₅Ga₀.₅As into amorphous Al₂O₃, as a mean over its interfaces, is 1.17 eV (44%) over one laboratory's measurement. For Al₂O₃ on As-terminated In₀.₅Ga₀.₅As(001), the HSE06 barrier for electrons from the valence edge of In₀.₅Ga₀.₅As into amorphous Al₂O₃, as a mean over its interfaces, is 1.76 eV (52%) under the median of 2 laboratories' measurements. On Al₂O₃ on As-terminated In₀.₅Ga₀.₅As(001): Its faces' As was allowed to bond to the film's metal but not to O, which sets a large dipole. Seven As atoms there are threefold. In HSE06 the film's bands, and probably its defects' levels with them, lie 1.7 eV lower against the channel than on a cation-terminated (001) face, and the barrier for electrons is 1.1 eV in place of 2.8. Measured barriers are nearer the latter."], "members": [{"member": "a dangling bond on As, backed by one Al, one Ga and one In, at H107, 0.8 Å into the In₀.₅Ga₀.₅As from interface 2, the lower As-terminated (001) face of In₀.₅Ga₀.₅As under Al₂O₃", "note": "The stack was built round an H atom at this site, so a larger passivant may have less room than one that was there as the insulator grew. In HSE06 the passivant isn't only a cap, as it also bonds to other atoms: in charge 0, Al188. Such a charge's energies aren't those of one bond. In HSE06's charge −1 the passivant has left the defect's own atoms, and bonds to Al152 and Al188. In HSE06's charge −2 the passivant has left the defect's own atoms, and bonds to Al152 and Al188. Bare: In HSE06's charge +1 every held start rebonded, so that the defect left the site at which it was made, or spread into the glass. A level to a charge that stayed includes that rearrangement, which needn't be undone when the carrier returns. With the passivant: In HSE06's charge −1 and −2 every held start rebonded, so that the defect left the site at which it was made, or spread into the glass. A level to a charge that stayed includes that rearrangement, which needn't be undone when the carrier returns. With the passivant: In r²SCAN charge 0 lies 1.09 eV lower, by its relaxation alone, once the defect has moved to a site nearby, which isn't counted here.", "HSE06": 0.14, "HISS": 0.24, "TASK": -0.15, "r²SCAN": -0.15}, {"member": "a dangling bond on As, backed by one As, one Ga and one In, at H105, 0.9 Å into the In₀.₅Ga₀.₅As from interface 1, the upper As-terminated (001) face of In₀.₅Ga₀.₅As under Al₂O₃", "note": "The stack was built round an H atom at this site, so a larger passivant may have less room than one that was there as the insulator grew. In HSE06 the passivant isn't only a cap, as it also bonds to other atoms: in charge 0, Al200. Such a charge's energies aren't those of one bond. In HSE06's charge −1 the passivant has left the defect's own atoms, and bonds to Al135 and Al200. In HSE06's charge −2 the passivant has left the defect's own atoms, and bonds to Al135 and Al200. Bare: In r²SCAN the search found a lower electronic state for charge +1, whose energy is given without a relaxation of its own. With the passivant: In HSE06's charge −1 and −2 every held start rebonded, so that the defect left the site at which it was made, or spread into the glass. A level to a charge that stayed includes that rearrangement, which needn't be undone when the carrier returns. With the passivant: In r²SCAN charge 0 lies 0.27 eV lower, by its relaxation alone, once the defect has moved to a site nearby, which isn't counted here.", "HSE06": -0.19, "HISS": -0.19, "TASK": -0.51, "r²SCAN": -0.46}, {"member": "a dangling bond on As, backed by one As, one Ga and one In, at H108, 1.3 Å into the In₀.₅Ga₀.₅As from interface 2, the lower As-terminated (001) face of In₀.₅Ga₀.₅As under Al₂O₃", "note": "In HSE06 these two charges are never the lowest together. The stack was built round an H atom at this site, so a larger passivant may have less room than one that was there as the insulator grew. In HSE06 the passivant isn't only a cap, as it also bonds to other atoms: in charge 0, Al182. Such a charge's energies aren't those of one bond. In HSE06's charge −1 the passivant has left the defect's own atoms, and bonds to Al182. In HSE06's charge −2 the passivant has left the defect's own atoms, and bonds to Al173 and Al182. Bare: In HSE06's charge +1 every held start rebonded, so that the defect left the site at which it was made, or spread into the glass. A level to a charge that stayed includes that rearrangement, which needn't be undone when the carrier returns. With the passivant: In HSE06's charge −1 and −2 every held start rebonded, so that the defect left the site at which it was made, or spread into the glass. A level to a charge that stayed includes that rearrangement, which needn't be undone when the carrier returns.", "HSE06": 0.47, "HISS": 0.55, "TASK": 0.2, "r²SCAN": 0.17}], "agreement": {"margin": 0.05, "HISS against HSE06": {"on_each_member's_sign": {"agree": 3, "disagree": 0}, "on_each_pair's_order": {"agree": 3, "disagree": 0}, "mean_difference": 0.06, "mean_absolute_difference_as_percent_of_the_mean_size": 22.5, "mean_absolute_difference_in_changes_between_members_as_percent_of_their_mean_size": 15.2}, "TASK against HSE06": {"on_each_member's_sign": {"agree": 2, "disagree": 1}, "on_each_pair's_order": {"agree": 3, "disagree": 0}, "mean_difference": -0.293, "mean_absolute_difference_as_percent_of_the_mean_size": 110.0, "mean_absolute_difference_in_changes_between_members_as_percent_of_their_mean_size": 7.6}, "r²SCAN against HSE06": {"on_each_member's_sign": {"agree": 2, "disagree": 1}, "on_each_pair's_order": {"agree": 3, "disagree": 0}, "mean_difference": -0.287, "mean_absolute_difference_as_percent_of_the_mean_size": 107.5, "mean_absolute_difference_in_changes_between_members_as_percent_of_their_mean_size": 4.5}}}, {"quantity": "the level −1/−2 with the passivant, in eV over the valence edge of In₀.₅Ga₀.₅As", "methods_and_checks": ["Plane-wave PAW DFT, with waves that fade out about a cutoff of 510 eV and end at 561, the one k-point (¼, ¼, ¼) and 0.01 eV of Gaussian smearing. The meta-GGA r²SCAN and the screened hybrid HSE06 each relaxed all the atoms, at a fixed lattice. The learned potential PET-MAD proposed the forms. Each defect is in its lowest held charge, and a group such as OH is whole unless a note says otherwise. A layer's band edges are calculated apart, in the same functional on a k-mesh, and lined up by the potential at its inner atoms. They are the bulk material's, and lack a thin layer's confinement, though a monolayer's are those of the lone sheet. A crystal's have r²SCAN's shift from spin–orbit coupling, which nothing else has, and a glass's lie in the tails of its bands. Against 10 measured activation energies of H₂'s reaction with dangling bonds and of the H's loss, with zero-point terms, HSE06 was 0.35 eV off on average (16% of their size). That missed our marks, but beat predicting no change between like cases. The others' mean misses were: HISS 0.36 eV (17%), r²SCAN 0.39 eV (18%). At the Si and Ge of a channel, its barriers counted from H₂ in the gas were on average 0.33 eV too low (21%), and its energies to free an H atom 0.48 eV too high (18%). Some of the measured barriers count from H₂ dissolved in the oxide, which could move that first error by 0.1 eV (6%) either way. Those are all in Si, SiGe, SiC or SiO₂, and no other material's, passivant's or step's energy was checked. r²SCAN's anharmonic X–H stretches were on average 2.6% from 12 measured ones, some of them on free surfaces. That failed our check, as it did no better between like cases than predicting no change. Against 10 measured levels of dangling bonds at Si and SiC under SiO₂, HSE06 was 0.58 eV off on average (28% of the gap). That failed our check, as it did no better between like cases than predicting no change. On Si its +1/0 levels were on average 0.31 eV too low (28%), and its 0/−1 levels 0.13 eV too high (12%). On SiC those of a C adatom over a second-layer C, which may not be the measured centre, were 2.01 eV too high (62%). Against 46 measured levels of main-group defects in bulk crystals, placed in the middle of such stacks' channels, HSE06 gave a value for 43, and was 0.13 eV off on average (7% of the gap). That missed our marks, but beat predicting no change between like cases. Against 24 measured levels of transition metals placed likewise, HSE06 was 0.18 eV off on average (13% of the gap). That passed our check. Against 9 measured levels in insulators, which are less surely assigned, HSE06 gave a value for 7, and was 0.54 eV off on average (8% of the insulator's calculated gap), mostly too low. That missed our marks, but beat predicting no change between like cases. Against 36 measured valence offsets at insulators, HSE06 was 0.73 eV off on average (36% of their size), mostly too low. That missed our marks, but beat predicting no change between like cases. HSE06's isotropic hyperfine couplings were a median of 22% from 9 measured ones. That missed our marks, but beat predicting no change between like cases. For Al₂O₃ on As-terminated In₀.₅Ga₀.₅As(001), the HSE06 barrier for holes from In₀.₅Ga₀.₅As into amorphous Al₂O₃, as a mean over its interfaces, is 1.17 eV (44%) over one laboratory's measurement. For Al₂O₃ on As-terminated In₀.₅Ga₀.₅As(001), the HSE06 barrier for electrons from the valence edge of In₀.₅Ga₀.₅As into amorphous Al₂O₃, as a mean over its interfaces, is 1.76 eV (52%) under the median of 2 laboratories' measurements. On Al₂O₃ on As-terminated In₀.₅Ga₀.₅As(001): Its faces' As was allowed to bond to the film's metal but not to O, which sets a large dipole. Seven As atoms there are threefold. In HSE06 the film's bands, and probably its defects' levels with them, lie 1.7 eV lower against the channel than on a cation-terminated (001) face, and the barrier for electrons is 1.1 eV in place of 2.8. Measured barriers are nearer the latter."], "members": [{"member": "a dangling bond on As, backed by one Al, one Ga and one In, at H107, 0.8 Å into the In₀.₅Ga₀.₅As from interface 2, the lower As-terminated (001) face of In₀.₅Ga₀.₅As under Al₂O₃", "note": "The stack was built round an H atom at this site, so a larger passivant may have less room than one that was there as the insulator grew. In HSE06 the passivant isn't only a cap, as it also bonds to other atoms: in charge 0, Al188. Such a charge's energies aren't those of one bond. In HSE06's charge −1 the passivant has left the defect's own atoms, and bonds to Al152 and Al188. In HSE06's charge −2 the passivant has left the defect's own atoms, and bonds to Al152 and Al188. Bare: In HSE06's charge +1 every held start rebonded, so that the defect left the site at which it was made, or spread into the glass. A level to a charge that stayed includes that rearrangement, which needn't be undone when the carrier returns. With the passivant: In HSE06's charge −1 and −2 every held start rebonded, so that the defect left the site at which it was made, or spread into the glass. A level to a charge that stayed includes that rearrangement, which needn't be undone when the carrier returns. With the passivant: In r²SCAN charge 0 lies 1.09 eV lower, by its relaxation alone, once the defect has moved to a site nearby, which isn't counted here.", "HSE06": 0.41, "HISS": 0.59, "TASK": 0.05, "r²SCAN": 0.19}, {"member": "a dangling bond on As, backed by one As, one Ga and one In, at H105, 0.9 Å into the In₀.₅Ga₀.₅As from interface 1, the upper As-terminated (001) face of In₀.₅Ga₀.₅As under Al₂O₃", "note": "The stack was built round an H atom at this site, so a larger passivant may have less room than one that was there as the insulator grew. In HSE06 the passivant isn't only a cap, as it also bonds to other atoms: in charge 0, Al200. Such a charge's energies aren't those of one bond. In HSE06's charge −1 the passivant has left the defect's own atoms, and bonds to Al135 and Al200. In HSE06's charge −2 the passivant has left the defect's own atoms, and bonds to Al135 and Al200. Bare: In r²SCAN the search found a lower electronic state for charge +1, whose energy is given without a relaxation of its own. With the passivant: In HSE06's charge −1 and −2 every held start rebonded, so that the defect left the site at which it was made, or spread into the glass. A level to a charge that stayed includes that rearrangement, which needn't be undone when the carrier returns. With the passivant: In r²SCAN charge 0 lies 0.27 eV lower, by its relaxation alone, once the defect has moved to a site nearby, which isn't counted here.", "HSE06": 0.49, "HISS": 0.68, "TASK": 0.42, "r²SCAN": 0.26}, {"member": "a dangling bond on As, backed by one As, one Ga and one In, at H108, 1.3 Å into the In₀.₅Ga₀.₅As from interface 2, the lower As-terminated (001) face of In₀.₅Ga₀.₅As under Al₂O₃", "note": "In HSE06 these two charges are never the lowest together. The stack was built round an H atom at this site, so a larger passivant may have less room than one that was there as the insulator grew. In HSE06 the passivant isn't only a cap, as it also bonds to other atoms: in charge 0, Al182. Such a charge's energies aren't those of one bond. In HSE06's charge −1 the passivant has left the defect's own atoms, and bonds to Al182. In HSE06's charge −2 the passivant has left the defect's own atoms, and bonds to Al173 and Al182. Bare: In HSE06's charge +1 every held start rebonded, so that the defect left the site at which it was made, or spread into the glass. A level to a charge that stayed includes that rearrangement, which needn't be undone when the carrier returns. With the passivant: In HSE06's charge −1 and −2 every held start rebonded, so that the defect left the site at which it was made, or spread into the glass. A level to a charge that stayed includes that rearrangement, which needn't be undone when the carrier returns.", "HSE06": -0.24, "HISS": -0.23, "TASK": -0.44, "r²SCAN": -0.44}], "agreement": {"margin": 0.05, "HISS against HSE06": {"on_each_member's_sign": {"agree": 3, "disagree": 0}, "on_each_pair's_order": {"agree": 3, "disagree": 0}, "mean_difference": 0.127, "mean_absolute_difference_as_percent_of_the_mean_size": 33.3, "mean_absolute_difference_in_changes_between_members_as_percent_of_their_mean_size": 24.7}, "TASK against HSE06": {"on_each_member's_sign": {"agree": 2, "disagree": 0, "too_close_to_tell": 1}, "on_each_pair's_order": {"agree": 3, "disagree": 0}, "mean_difference": -0.21, "mean_absolute_difference_as_percent_of_the_mean_size": 55.3, "mean_absolute_difference_in_changes_between_members_as_percent_of_their_mean_size": 39.7}, "r²SCAN against HSE06": {"on_each_member's_sign": {"agree": 3, "disagree": 0}, "on_each_pair's_order": {"agree": 3, "disagree": 0}, "mean_difference": -0.217, "mean_absolute_difference_as_percent_of_the_mean_size": 57.0, "mean_absolute_difference_in_changes_between_members_as_percent_of_their_mean_size": 4.1}}}]}